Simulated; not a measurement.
{"formula": "ScMgAl2", "space_group": "Cmcm", "property": "relaxed structure and formation energy", "method": {"name": "r²SCAN", "program": "dft", "known_error": "On alloys and other crystals with few anions or none in our tests, it missed measured formation enthalpies by 0.05 eV per atom and volumes by 1.5% on average. Its competing phases and elements may have used any of our builds. Put on one zero, their energies agreed within 0.13 meV per atom in nine of ten, but about one magnetic run in fifty ended in another state."}, "notes": ["The hull is built from a list of measured and predicted phases of these elements, in the same method. Most of those were relaxed by a learned potential and then loosely by DFT, which in a few left the potential's cell as it was.", "In our tests the cohesive energies of 22 transition metals missed by 0.4 eV per atom on average, and a compound carries its elements' errors in proportion.", "The states at the Fermi level are averaged over about 0.1 eV.", "The formation energy is relative to hcp Sc (ferromagnetic in r²SCAN, unlike the real metal; the moments lower that metal by about 40 meV per Sc atom), hcp Mg and fcc Al."], "values": {"formation_energy_eV_per_atom": -0.32, "energy_above_hull_meV_per_atom": 77, "cohesive_energy_eV_per_atom": 3.55, "band_gap_eV": 0.0, "states_at_fermi_level_per_eV_per_atom": 0.32, "unenhanced_sommerfeld_coefficient_mJ_per_K2_per_mol_of_atoms": 0.75, "density_g_per_cm3": 2.75, "volume_Å3_per_atom": 18.63, "magnetic_order": "none", "dimensions_of_bonding": 3, "is_polar": false, "nearest_neighbours_Å": {"Mg–Al": 2.9, "Sc–Al": 2.93}, "neighbours": {"Sc": "8 Al (2 at 2.93, 4 at 2.99 and 2 at 3.00 Å) and 4 Mg (2 at 3.01 and 2 at 3.04 Å) [anticuboctahedron]", "Mg": "8 Al (2 at 2.90, 4 at 2.93 and 2 at 3.03 Å) and 4 Sc (2 at 3.01 and 2 at 3.04 Å) [anticuboctahedron]", "Al": "4 Mg (1 at 2.90, 2 at 2.93 and 1 at 3.03 Å), 4 Al (1 at 2.90, 2 at 2.94 and 1 at 3.17 Å) and 4 Sc (1 at 2.93, 2 at 2.99 and 1 at 3.00 Å) [anticuboctahedron]"}, "lowest_mixture_of_other_formulas": [{"formula": "ScAl2", "space_group": "Fd-3m", "share_of_atoms": 0.75, "formation_energy_eV_per_atom": -0.53, "structure_is_from": "the Materials Project"}, {"formula": "Mg", "share_of_atoms": 0.25}], "energy_above_that_mixture_meV_per_atom": 77}, "structure": {"cell": {"a": 6.077, "b": 10.174, "c": 4.821}, "sites": [["Sc", "4c", 0, 0.1599, 0.25], ["Mg", "4c", 0, 0.6637, 0.25], ["Al", "8g", 0.2389, 0.4174, 0.25]], "relaxed_in": "r²SCAN", "before_relaxation": {"source": "a calculated one from the Open Quantum Materials Database", "space_group": "Cmcm", "cell": {"a": 6.096, "b": 10.196, "c": 4.836}, "sites": [["Sc", "4c", 0, 0.1601, 0.25], ["Mg", "4c", 0, 0.6629, 0.25], ["Al", "8g", 0.2404, 0.4167, 0.25]]}}, "notes_on_the_results": {"notes": ["DFT reaches this structure both by itself and after a learned potential has taken the relaxation's first steps. No distortion of lower symmetry was looked for, except any that an order of spins or orbitals brings, so the crystal may be unstable against one.", "Another structure of this formula, one from Alexandria in space group P4/mmm, lies 40 meV per atom below the crystal. That structure has a formation energy of −0.360 eV per atom and 18.6 Å³ per atom, and is listed with 4 atoms in its primitive cell. On its own mesh of k-points, that structure's gap is zero in r²SCAN.", "No lower state came from starting with parallel or opposed spins."]}, "run_times": {"relaxation_and_ground_state": ["The learned potential PET-MAD, first guess at the structure, which DFT may not use (8 atoms): 9 s on 4 vCPUs (Intel Xeon).", "r²SCAN single point, 8 runs (8 atoms): from 5 s (216 k-points, light settings) to 18 s (216 k-points, spin-polarised, light settings) on 4 vCPUs, summing to 88 s.", "r²SCAN single point, 4 runs (16 atoms, spin-polarised, light settings): from 3 s to 14 s (both of those: 108 k-points) on 16 vCPUs, summing to 29 s.", "r²SCAN relaxation (8 atoms, 240 k-points, 6 steps): 4 s on 16 vCPUs (AMD EPYC).", "r²SCAN relaxation (8 atoms, 90 k-points, 4 steps): 6 s on 4 vCPUs (Intel Xeon).", "r²SCAN single point with band energies (8 atoms, 300 k-points, bands at 252 k-points): 7 s on 16 vCPUs (Intel Xeon).", "Together these used 18 vCPU-minutes."]}}